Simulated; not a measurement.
{"formula": "Ba14Au6N3", "space_group": "P3m1", "property": "plasma frequency and Fermi velocity", "method": {"name": "r²SCAN", "program": "The DFT code and BoltzTraP2 26.3.1", "known_error": "In our tests on 28 metals, its plasma frequencies missed the measured ones by 13% in the median and were mostly too high, most of all in the magnets Fe and FeSn, at 1.7 and 2.6 times the measured."}, "notes": ["BoltzTraP2 interpolated the bands from 332 irreducible k-points. The sums over the Fermi surface are at 300 K, without spin–orbit coupling. The plasma frequency is Drude's, unscreened. All electrons are taken to have one mean free path λ, which isn't calculated. Correlations that make electrons heavier are left out."], "values": {"plasma_frequency_eV": 1.16, "rms_fermi_velocity_1e5_m_per_s": 1.84, "resistivity_times_mean_free_path_1e-16_ohm_m2": 72.6, "lowest_plasma_frequency_eV": 1.08, "highest_plasma_frequency_eV": 1.31, "resistivity_times_mean_free_path_along_best_axis_1e-16_ohm_m2": 59.3, "resistivity_times_mean_free_path_along_worst_axis_1e-16_ohm_m2": 81.8}, "structure": {"cell": {"a": 11.559, "c": 7.376}, "sites": [["Ba", "1a", 0, 0, 0], ["Ba", "1b", "1/3", "2/3", 0.4951], ["Ba", "3d", 0.1135, 0.8865, 0.4823], ["Ba", "3d", 0.2186, 0.7814, 0.9735], ["Ba", "3d", 0.5566, 0.4434, 0.6506], ["Ba", "3d", 0.7778, 0.2222, 0.2021], ["Au", "3d", 0.4747, 0.5253, 0.2671], ["Au", "3d", 0.8553, 0.1447, 0.7771], ["N", "1a", 0, 0, 0.3435], ["N", "1b", "1/3", "2/3", 0.8386], ["N", "1c", "2/3", "1/3", 0.4301]], "relaxed_in": "r²SCAN", "starting_structure": "a calculated one from the Alexandria database"}, "ground_state": {"method": "r²SCAN", "program": "dft", "energy_above_hull_meV_per_atom": 31, "magnetic_order": "none"}, "notes_on_the_results": {"notes": ["The plasma frequency is 1.08 eV in the ab plane and 1.31 along c, with a root mean square of 1.16. On their own k-mesh, these sums have 0.56 states per eV and atom at the Fermi level.", "The resistivity times λ is 81.8 × 10⁻¹⁶ Ω m² in the ab plane and 59.3 along c, with a harmonic mean of 72.6.", "The remaining notes are on the crystal's structure and ground state.", "The crystal's relaxation began in space group P3 with 23 atoms in the primitive cell, and ended within 0.03 Å of the higher symmetry of space group P3m1."]}, "run_times": {"this_property": ["r²SCAN single point with band energies, 7 runs (23 atoms, 72 k-points): from 49 s (bands at 22 k-points) to 5.5 min (bands at 320 k-points) on 16 vCPUs, summing to 16 min.", "BoltzTraP2, band interpolation and Boltzmann transport, 4 runs (23 atoms): from 2 s (12 bands, 44 irreducible k-points) to 3 s (12 bands, 332 irreducible k-points) on 4 vCPUs (Intel Xeon), summing to 10 s.", "Together these used 4.3 vCPU-hours."]}}